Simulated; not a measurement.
{"formula": "AgCuCdGeSe4", "space_group": "I-4", "property": "Raman spectrum", "method": {"name": "harmonic modes at Γ, from force constants by displacements in r²SCAN+rVV10, and Born charges and Raman tensors by perturbation theory in r²SCAN, with Placzek's formula for a powder's areas at 532 nm and 300 K, off resonance", "program": "The DFT code, with our own scripts for the modes, their symmetries and their areas", "known_error": "In our tests on 40 insulators, half of 110 measured Raman lines were met within 1.4%, and nine in ten within 7%."}, "notes": ["Strongest means of largest area. Widths aren't calculated, and a narrow line may stand taller.", "Only a few kinds of bond are examined in naming a mode's motion, so it may also stretch others.", "The remaining notes are on the crystal's structure and ground state.", "r²SCAN+rVV10 puts Cu's and Ag's filled d levels too high, so such a compound's gap is typically 0.6 to 1.1 eV too narrow, and can close."], "caution": "Some of these results are doubtful; see the notes after them.", "structure": {"cell": {"a": 5.863, "c": 11.303}, "sites": [["Ag", "2a", 0, 0, 0], ["Cu", "2b", 0, 0, 0.5], ["Cd", "2c", 0, 0.5, 0.25], ["Ge", "2d", 0, 0.5, 0.75], ["Se", "8g", 0.2134, 0.2544, 0.6222]], "relaxed_in": "r²SCAN+rVV10", "starting_structure": "a calculated one from the Open Quantum Materials Database"}, "values": {"lines_allowed_by_symmetry": 15, "strongest_line_cm-1": null, "strongest_line_percent_of_area": null, "strongest_line_efficiency_1e-9_per_cm_per_sr": null, "total_efficiency_1e-9_per_cm_per_sr": null, "lines": [{"frequency_cm-1": 30, "symmetry": "E", "area_percent_of_strongest": null, "kinetic_energy_and_motion": "Se 32%, Cd 30%, Ag 29%"}, {"frequency_cm-1": 43, "symmetry": "B", "area_percent_of_strongest": null, "kinetic_energy_and_motion": "Ag 55%, Cu 23%, Se 21%"}, {"frequency_cm-1": 65, "symmetry": "B", "area_percent_of_strongest": null, "kinetic_energy_and_motion": "Cd 58%, Se 22%, Ge 17%"}, {"frequency_cm-1": 76, "symmetry": "E", "area_percent_of_strongest": null, "kinetic_energy_and_motion": "Se 31%, Cu 29%, Ag 19%"}, {"frequency_cm-1": 134, "symmetry": "B", "area_percent_of_strongest": null, "kinetic_energy_and_motion": "Cu 39%, Se 30%, Ag 25%"}, {"frequency_cm-1": 136, "symmetry": "E", "area_percent_of_strongest": null, "kinetic_energy_and_motion": "Cd 29%, Se 22%, Cu 19%"}, {"frequency_cm-1": 163, "symmetry": "A", "area_percent_of_strongest": null, "kinetic_energy_and_motion": "Se 100%"}, {"frequency_cm-1": 168, "symmetry": "E", "area_percent_of_strongest": null, "kinetic_energy_and_motion": "Se 67%, Ag 15%"}, {"frequency_cm-1": 174, "symmetry": "A", "area_percent_of_strongest": null, "kinetic_energy_and_motion": "Se 100%"}, {"frequency_cm-1": 183, "symmetry": "B", "area_percent_of_strongest": null, "kinetic_energy_and_motion": "Se 71%, Cd 23%"}, {"frequency_cm-1": 190, "symmetry": "E", "area_percent_of_strongest": null, "kinetic_energy_and_motion": "Se 58%, Cu 34%; stretches Cu–Se"}, {"frequency_cm-1": 196, "symmetry": "A", "area_percent_of_strongest": null, "kinetic_energy_and_motion": "Se 100%"}, {"frequency_cm-1": 208, "symmetry": "B", "area_percent_of_strongest": null, "kinetic_energy_and_motion": "Se 70%, Cu 25%; stretches Cu–Se"}, {"frequency_cm-1": 251, "symmetry": "E", "area_percent_of_strongest": null, "kinetic_energy_and_motion": "Ge 57%, Se 43%; stretches Ge–Se"}, {"frequency_cm-1": 266, "symmetry": "B", "area_percent_of_strongest": null, "kinetic_energy_and_motion": "Ge 61%, Se 38%; stretches Ge–Se"}], "optical_modes_by_where_symmetry_allows_them": {"Raman": "3A", "Raman and infrared": "6B + 6E"}, "mean_electronic_permittivity": null}, "ground_state": {"method": "r²SCAN+rVV10", "program": "dft", "energy_above_hull_meV_per_atom": 13, "magnetic_order": "none"}, "notes_on_the_results": {"notes": ["In r²SCAN+rVV10 the crystal has almost no gap, so any laser would be in resonance.", "In r²SCAN+rVV10 the least direct gap is only 0.13 eV, under our limit of 0.3 eV, below which the response to a field may not be converged.", "In r²SCAN+rVV10 the least direct gap is only 0.13 eV, under our limit of 0.7 eV, below which a response of third order depends strongly on the gap, and may not be converged. So the lines' areas, the permittivity and any longitudinal frequency are unsettled, and nothing that rests on them counts as a value.", "Its lines under 50 cm⁻¹ aren't counted among the strongest, in the shares or in the efficiencies. They lie close to the laser's own line, and their areas go nearly as the inverse square of an unsure frequency. As calculated, and in percent of the strongest line above 50 cm⁻¹, those areas are 9 at 30 and 7 at 43 cm⁻¹.", "By the unsettled areas, the line of largest area above 50 cm⁻¹, at 196 cm⁻¹ and of symmetry A, has an efficiency of 233670 × 10⁻⁹ per cm and steradian, and 78% of the area of all the transverse lines above 50 cm⁻¹. Together, they have 300015 × 10⁻⁹ per cm and steradian.", "In the vibration at 196 cm⁻¹, with the largest move of an atom taken as 0.1 Å, the first-order changes of length include +0.07 Å for Cu–Se (2.39 Å long), −0.10 Å for Ge–Se (2.39 Å long), +0.02 Å for Ag–Se (2.61 Å long) and +0.02 Å for Cd–Se (2.67 Å long).", "With a least direct gap of only 0.13 eV in r²SCAN+rVV10, the Raman strengths are rough, and in our test a gap of 1.2 eV gave ZnO the wrong strongest line. They grow fast as a gap narrows, so any error in the gap shows in them, and a laser of 2.33 eV that is near the real gap, or above it, gives other strengths, by resonance.", "Polar modes are given at their transverse frequencies, with only the Raman area that is scattered within about 15 cm⁻¹ of those. Their longitudinal and oblique waves scatter at other frequencies, up to 274 cm⁻¹, and are left out of the lines, the total and the shares.", "A separate calculation of its harmonic spectrum, by frozen waves, found no imaginary mode at its own wavevectors."]}, "run_times": {"this_property": ["r²SCAN+rVV10 finite-difference Γ-point phonons with their ground state, 2 runs (8 atoms): 2.8 min (200 k-points) and 8.2 min (800 k-points) on 16 vCPUs (AMD EPYC).", "r²SCAN DFPT permittivity and Born charges with their ground state (8 atoms, 200 k-points, 8×8×8 k-mesh for the density and further k-points of its own for the field's response): 3.0 min on 16 vCPUs (AMD EPYC).", "r²SCAN DFPT Raman tensors and χ⁽²⁾ with their ground state (8 atoms, 4×4×4 k-mesh, 8×8×8 k-mesh for the density and further k-points of its own for the field's response): 19 min on 16 vCPUs (AMD EPYC).", "Together these used 8.8 vCPU-hours."]}}